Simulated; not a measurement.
{"formula": "PrSc3S6", "space_group": "P2_1/m", "property": "effective masses", "method": {"name": "r²SCAN without spin–orbit coupling or phonons, as the bare bands' conductivity masses, averaged over each edge's carriers at 300 K", "program": "Our DFT code and BoltzTraP2 26.3.1", "known_error": "We have no test with 4f electrons in the core, and in our tests against HSE06 with spin–orbit coupling, r²SCAN's mean masses were 8% off for the electrons of 12 semiconductors and 13% off for the holes of nine, which were mostly too light."}, "notes": ["A carrier's mass is the harmonic mean over directions.", "The distance to the next band is the least at one k-point, among the states within 0.1 eV of the edge.", "Real 4f levels, which are left out, can lie within the gap, and then take the place of a band edge.", "The remaining notes are on the crystal's structure and ground state.", "Pr is calculated as trivalent, with its 4f electrons held in the core, so their moment and levels are left out. Its PAW file is pslibrary's, regenerated with an added f projector that was set by agreement with VASP."], "structure": {"cell": {"a": 10.695, "b": 3.821, "c": 10.909, "beta": 109.42}, "sites": [["Pr", "2e", 0.0538, 0.25, 0.2009], ["Sc", "2e", 0.1615, 0.25, 0.5905], ["Sc", "2e", 0.4485, 0.25, 0.3359], ["Sc", "2e", 0.6776, 0.25, 0.9993], ["S", "2e", 0.1267, 0.25, 0.9654], ["S", "2e", 0.3904, 0.25, 0.5551], ["S", "2e", 0.4766, 0.25, 0.112], ["S", "2e", 0.7223, 0.25, 0.7668], ["S", "2e", 0.7957, 0.25, 0.2517], ["S", "2e", 0.919, 0.25, 0.5858]], "relaxed_in": "r²SCAN", "starting_structure": "a calculated one from the Alexandria database"}, "values": {"electron_mass_mₑ": 0.79, "electron_masses_by_direction_mₑ": {"along b": 0.46, "at 4° from [101]": 1.0, "at 3° from [10−1]": 1.6}, "electron_density_of_states_mass_mₑ": 0.9, "effective_density_of_conduction_states_at_300_K_per_cm3": 2.1e+19, "conduction_bottom_at": "Γ", "distance_to_the_next_conduction_band_eV": 0.58, "hole_mass_mₑ": 0.66, "hole_masses_by_direction_mₑ": {"at 5° from [10−1]": 0.34, "along b": 1.1, "at 7° from [101]": 1.6}, "hole_density_of_states_mass_mₑ": 0.81, "effective_density_of_valence_states_at_300_K_per_cm3": 1.8e+19, "valence_top_at": "Γ", "distance_to_the_next_valence_band_eV": 0.33}, "ground_state": {"method": "r²SCAN", "program": "our DFT code", "energy_above_hull_meV_per_atom": 26, "magnetic_order_without_4f_moments": "none"}, "notes_on_the_results": {"notes": ["The remaining notes are on the crystal's structure and ground state.", "At its size, the gap in r²SCAN is typically 20 to 40% too narrow, by our tests, and can be under half the real one."]}, "run_times": {"this_property": ["Our DFT code, r²SCAN single point with band energies, 6 runs (20 atoms, 56 k-points): from 17 s (bands at 44 k-points) to 1.7 min (bands at 320 k-points) on 16 vCPUs (Intel Xeon), summing to 3.6 min.", "BoltzTraP2, band interpolation and Boltzmann transport (20 atoms, 4 bands, 505 irreducible k-points): 19 s on 4 vCPUs (AMD EPYC).", "Together these used 59 vCPU-minutes."]}}